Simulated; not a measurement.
{"formula": "V2FeRuSb2", "space_group": "Pm", "property": "orbital make-up of the electronic states", "method": {"name": "r²SCAN, with Löwdin's projections of the states", "program": "our DFT code", "known_error": "In our tests on 61 crystals, our DFT code and VASP agreed within 0.05 eV on a centre and 1 point on a share nine times in ten, but another choice of orbitals often changes a share by 10 to 60% of itself, and typically moves a centre by 0.1 eV, or by 0.3 for an early metal's d and 0.7 for a metal's p."}, "notes": ["Our DFT code projects the states on free atoms' orbitals, made orthogonal by Löwdin's method, and our own script averages over energy, so counts and shares are approximate.", "A shell's centre is the mean energy of the middle 80% of its filled states, over all its element's atoms, and its marks are the means around their 10% and 90% points. Its count includes its share of the bonds, so a formally empty shell has one too.", "Energies are from the Fermi level, and states are counted down to −12 eV, or −17 for V 3d, Sb 5s and Sb 5p. A shell may have gaps between its marks, so its centre is a mean and needn't be a level. Weight in a distant band can pull a mark far out, and the centre too.", "Densities of states are of both spins, and are converged to about 5%, except beside narrow peaks and in dips. Those at the Fermi level are averaged over about 0.1 eV, so beside a steep edge they take in its tail.", "The rest of the states lies in shells that aren't named, such as most elements' outer s, or in no orbital, as between the atoms. Most metals' empty p shells aren't projected on, so their neighbours' counts and shares take in part of that weight.", "These states are calculated without spin–orbit coupling, which would split Sb 5p.", "The remaining notes are on the crystal's structure and ground state.", "r²SCAN puts the magnetic metals Cr, Fe and Co too low in energy beside many of their compounds, so one that has been made can seem unstable, most of all where that element is among its competing phases.", "r²SCAN can give a metal moments that are too large, or that the real one lacks, and can choose the wrong order."], "caution": "The crystal's structure or ground state is in some doubt; see the notes after the results.", "values": {"filled_shells": {"V 3d": {"electrons_per_atom": 3.9, "centre_eV": -1.91, "lower_mark_eV": -4.4, "upper_mark_eV": -0.7}, "Fe 3d": {"electrons_per_atom": 7.0, "centre_eV": -2.22, "lower_mark_eV": -4.1, "upper_mark_eV": -0.7}, "Ru 4d": {"electrons_per_atom": 7.6, "centre_eV": -2.8, "lower_mark_eV": -4.8, "upper_mark_eV": -1.2}, "Sb 5s": {"electrons_per_atom": 1.5, "centre_eV": -10.46, "lower_mark_eV": -11.2, "upper_mark_eV": -7.3}, "Sb 5p": {"electrons_per_atom": 3.6, "centre_eV": -4.0, "lower_mark_eV": -5.7, "upper_mark_eV": -1.3}}, "states_at_the_fermi_level_per_eV_per_atom": 0.071, "mean_states_per_eV_per_atom_in_ranges_from_the_fermi_level": {"−1.5 to 0 eV": 0.8, "−0.3 to 0 eV": 0.14, "0 to 0.3 eV": 0.21, "0 to 1.5 eV": 1.13}, "shares_at_the_fermi_level_percent": {"V 3d": 57, "Fe 3d": 27, "Sb 5p": 5, "Ru 4d": 4, "the rest": 5}, "states_at_the_fermi_level_per_eV_per_atom_of_its_element": {"V 3d": 0.12, "Fe 3d": 0.12, "Ru 4d": 0.019, "Sb 5s": 0.001, "Sb 5p": 0.012}}, "structure": {"cell": {"a": 7.256, "b": 4.176, "c": 13.913, "beta": 99.91}, "sites": [["V", "1a", 0, 0, 0], ["V", "1a", 0.2454, 0, 0.7504], ["V", "1a", 0.493, 0, 0.5016], ["V", "1a", 0.746, 0, 0.2438], ["V", "1b", 0.001, 0.5, 0.5016], ["V", "1b", 0.2445, 0.5, 0.2443], ["V", "1b", 0.4981, 0.5, 0.002], ["V", "1b", 0.7521, 0.5, 0.7524], ["Fe", "1a", 0.1847, 0, 0.5634], ["Fe", "1a", 0.6846, 0, 0.0629], ["Fe", "1a", 0.9375, 0, 0.8134], ["Fe", "1b", 0.1855, 0.5, 0.0612], ["Ru", "1a", 0.4313, 0, 0.3089], ["Ru", "1b", 0.4347, 0.5, 0.8128], ["Ru", "1b", 0.6845, 0.5, 0.5643], ["Ru", "1b", 0.9348, 0.5, 0.3087], ["Sb", "1a", 0.1233, 0, 0.3799], ["Sb", "1a", 0.3705, 0, 0.1191], ["Sb", "1a", 0.6329, 0, 0.8785], ["Sb", "1a", 0.8825, 0, 0.6292], ["Sb", "1b", 0.1164, 0.5, 0.8764], ["Sb", "1b", 0.363, 0.5, 0.623], ["Sb", "1b", 0.6225, 0.5, 0.375], ["Sb", "1b", 0.8714, 0.5, 0.1188]], "relaxed_in": "r²SCAN", "starting_structure": "a calculated one from the Open Quantum Materials Database"}, "ground_state": {"method": "r²SCAN", "program": "our DFT code", "energy_above_hull_meV_per_atom": 57, "magnetic_order": "antiferromagnetic"}, "notes_on_the_results": {"notes": ["Within 1.5 eV of the Fermi level the density of states, per eV and atom and averaged over about 0.1 eV, is highest (2.07) at +1.15 eV. Within 1.5 eV of the Fermi level it is lowest (0.066) at −0.05 eV.", "The remaining notes are on the crystal's structure and ground state.", "The ground state's bands, in r²SCAN, touch or overlap only slightly, and that functional can close a real gap."]}, "run_times": {"this_property": ["Our DFT code, r²SCAN single point with density of states (48 atoms, 135 k-points, 432-point k-mesh for the density of states, spin-polarised): 52 min on 16 vCPUs (AMD EPYC)."]}}